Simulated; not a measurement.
{"formula": "Sc2TiO5", "space_group": "Cmcm", "property": "orbital make-up of the electronic states", "method": {"name": "r²SCAN, with Löwdin's projections of the states", "program": "our DFT code", "known_error": "In our tests on 61 crystals, our DFT code and VASP agreed within 0.05 eV on a centre and 1 point on a share nine times in ten, but another choice of orbitals often changes a share by 10 to 60% of itself, and typically moves a centre by 0.1 eV, or by 0.3 for an early metal's d and 0.7 for a metal's p."}, "notes": ["Our DFT code projects the states on free atoms' orbitals, made orthogonal by Löwdin's method, and our own script averages over energy, so counts and shares are approximate.", "A shell's centre is the mean energy of the middle 80% of its filled states, over all its element's atoms, and its marks are the means around their 10% and 90% points. Its count includes its share of the bonds, so a formally empty shell has one too.", "What a shell has below the lowest energy that is counted, as in the 2s bands of N, O and F, is left out, so its count can be short.", "Energies are from the valence-band top, and states are counted down to −12 eV. A shell may have gaps between its marks, so its centre is a mean and needn't be a level. Weight in a distant band can pull a mark far out, and the centre too.", "The shares of the highest filled and the lowest empty state are means over any states that are degenerate with them. Those within 0.3 eV can differ, since a flatter band nearby can outweigh that state.", "The rest of the states lies in shells that aren't named, such as most elements' outer s, or in no orbital, as between the atoms. Most metals' empty p shells aren't projected on, so their neighbours' counts and shares take in part of that weight.", "The d shell of Sc is wide enough to take in part of the neighbours' states, so its weight in the filled states can be too high.", "The remaining notes are on the crystal's structure and ground state.", "In a wide-gap oxide of Ti, V, Nb, Ta, Mo or W, the gap in r²SCAN is typically 0 to 15% below the measured edge of absorption, by our tests."], "caution": "The crystal's structure or ground state is in some doubt; see the notes after the results.", "structure": {"cell": {"a": 3.872, "b": 10.256, "c": 10.063}, "sites": [["Sc", "8f", 0, 0.142, 0.0649], ["Ti", "4c", 0, 0.8222, 0.25], ["O", "4c", 0, 0.2634, 0.25], ["O", "8f", 0, 0.0488, 0.6205], ["O", "8f", 0, 0.2993, 0.5838]], "relaxed_in": "r²SCAN", "starting_structure": "a calculated one from the Open Quantum Materials Database"}, "values": {"filled_shells": {"Sc 3d": {"electrons_per_atom": 1.2, "centre_eV": -2.47, "lower_mark_eV": -3.7, "upper_mark_eV": -1.0}, "Ti 3d": {"electrons_per_atom": 1.9, "centre_eV": -2.95, "lower_mark_eV": -3.8, "upper_mark_eV": -1.4}, "O 2p": {"electrons_per_atom": 4.9, "centre_eV": -2.02, "lower_mark_eV": -3.6, "upper_mark_eV": -0.6}}, "shares_within_0.3_eV_of_the_valence_band_top_percent": {"O 2p": 95, "Sc 3d": 2, "the rest": 2}, "shares_within_0.3_eV_of_the_conduction_band_bottom_percent": {"Ti 3d": 80, "O 2p": 10, "Sc 3d": 7, "the rest": 3}, "shares_of_the_highest_filled_state_percent": {"O 2p": 98, "Sc 3d": 1, "the rest": 1}, "shares_of_the_lowest_empty_state_percent": {"Ti 3d": 83, "Sc 3d": 9, "O 2p": 8}}, "ground_state": {"method": "r²SCAN", "program": "our DFT code", "energy_above_hull_meV_per_atom": 7, "magnetic_order": "none"}, "notes_on_the_results": {"notes": ["The remaining notes are on the crystal's structure and ground state.", "The crystal lies 7 meV per atom above another structure of this formula, one from the Materials Project in space group Cmc2_1."]}, "run_times": {"this_property": ["Our DFT code, r²SCAN single point with density of states (16 atoms, 147 k-points, 1,350-point k-mesh for the density of states): 23 s on 16 vCPUs (AMD EPYC)."]}}